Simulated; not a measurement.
{"formula": "Y5Pt2Ge5", "space_group": "C2/m", "property": "plasma frequency and Fermi velocity", "method": {"name": "r²SCAN", "program": "The DFT code and BoltzTraP2 26.3.1", "known_error": "In our tests on 28 metals, its plasma frequencies missed the measured ones by 13% in the median and were mostly too high, most of all in the magnets Fe and FeSn, at 1.7 and 2.6 times the measured."}, "notes": ["BoltzTraP2 interpolated the bands from 1580 irreducible k-points. The sums over the Fermi surface are at 300 K, without spin–orbit coupling. The plasma frequency is Drude's, unscreened. All electrons are taken to have one mean free path λ, which isn't calculated. Correlations that make electrons heavier are left out."], "structure": {"cell": {"a": 15.086, "b": 4.247, "c": 10.939, "beta": 130.98}, "sites": [["Y", "2a", 0, 0, 0], ["Y", "4i", 0.1124, 0, 0.42], ["Y", "4i", 0.1984, 0, 0.8232], ["Pt", "4i", 0.36, 0, 0.7467], ["Ge", "2d", 0, 0.5, 0.5], ["Ge", "4i", 0.2535, 0, 0.3105], ["Ge", "4i", 0.4373, 0, 0.1652]], "relaxed_in": "r²SCAN", "starting_structure": "a calculated one from the Alexandria database"}, "values": {"plasma_frequency_eV": 2.6, "rms_fermi_velocity_1e5_m_per_s": 4.24, "resistivity_times_mean_free_path_1e-16_ohm_m2": 32.9, "lowest_plasma_frequency_eV": 1.64, "highest_plasma_frequency_eV": 3.08, "resistivity_times_mean_free_path_along_best_axis_1e-16_ohm_m2": 23.8, "resistivity_times_mean_free_path_along_worst_axis_1e-16_ohm_m2": 74.0}, "ground_state": {"method": "r²SCAN", "program": "dft", "energy_above_hull_meV_per_atom": 94, "magnetic_order": "none"}, "notes_on_the_results": {"notes": ["The plasma frequency is 3.08 eV at 2° from [10−1], 2.86 along b and 1.64 at 22° from [101], with a root mean square of 2.60. On their own k-mesh, these sums have 0.32 states per eV and atom at the Fermi level.", "The resistivity times λ is 23.8 × 10⁻¹⁶ Ω m² along [10−1], 28.1 along b and 74.0 at 20° from the normal to the ab plane, with a harmonic mean of 32.9."]}, "run_times": {"this_property": ["r²SCAN single point with band energies, 8 runs (12 atoms, 180 k-points): from 24 s (bands at 85 k-points) to 76 s (bands at 790 k-points) on 16 vCPUs (Intel Xeon), summing to 5.9 min.", "BoltzTraP2, band interpolation and Boltzmann transport, 4 runs (12 atoms, 6 bands): from 2 s (85 irreducible k-points) to 10 s (1,580 irreducible k-points) on 4 vCPUs (Intel Xeon), summing to 19 s.", "Together these used 95 vCPU-minutes."]}}